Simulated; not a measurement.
{"subject": "Segregation of Sc to the coincidence interface of Mo(110) with TiN(001)", "series": ["Guests at the coincidence interface of Mo(110) with TiN(001), in which the guest changes", "Sc at the interfaces of Mo (bcc), in which the other material or the faces that meet changes"], "method": "Plane-wave PAW r²SCAN, at a cutoff of 510 eV, with no spin–orbit coupling, zero-point energy or entropy. The periodic cell has 150 sites and one guest for every 0.84 nm² of the interface, 8.2 Å from its images. Its size is fixed, and its second interface, whose atoms are held, is 13.4 Å away across the Mo. The learned potential PET-MAD proposed forms at the interface from 26 starts. r²SCAN relaxed 7 of those forms, mostly the likeliest to be lowest. The perfect crystal, in a cell of 128 sites, was searched likewise. The starts had the guest both on sites and in holes, and an atom that it replaces goes to the perfect crystal. A guest beside a vacancy wasn't tried, and a large one may lie lower there. Nor was it tried on the sites of the TiN or inside that, where it may lie lower. Relaxations ran to 0.015 eV/Å, looser than the program's default, on 5 k-points with a Gaussian smearing of 0.25 eV. Each energy is a single point on 30 k-points, at a smearing of 0.15 eV, with a search for lower electronic states, extrapolated to no smearing. In those the program solves a few k-points and interpolates to the rest, which isn't its default, and the search's trials take a coarser mesh. The other cells' meshes are about as dense. The other methods are such single points on r²SCAN's lowest structures, scaled to their own volume of Mo: PBEsol (480 eV, lengths × 0.9932) and RPBE (480 eV, lengths × 1.008). Neighbours are an element's atoms up to 1.25 times as far as its nearest. A segregation energy is a form's energy less that of the guest's lowest form in the perfect crystal, so a negative one means that the interface binds it. Whether the guest would dissolve or precipitate isn't tested.", "known_errors": "In our tests on 6 cases at interfaces, twice the area moved the lowest segregation energy by 0.04 eV on average (8% of the mean size, and at most 0.11 eV), and the change in the work of separation by 0.07 eV on average (8% of the mean size, and at most 0.18 eV). Harder searches on other potentials found a form over 0.05 eV lower, in the bulk or at the interface, in none of 20 random cases, and on the faces in 4 of 20. None of those tests had a compound wire or SiO2. ", "lab_check": "Too few measurements could be compared to pass or fail our segregation energies at interfaces. Against the only one, a loosely measured enthalpy at Al's interface with Al₂O₃, r²SCAN bound the guest too weakly, by 57% of the measured size.", "clean_interface": {"method": "r²SCAN", "surface_cells_of_wire_and_partner": [12, 10], "angle_between_their_shortest_lattice_vectors_deg": 26.2, "wire_strain_percent": 0, "partner_principal_strains_percent": [-1.9, -4.1], "wire_thickness_A": 13.4, "partner_thickness_A": 8.8, "wire_atoms_in_a_full_layer": 12, "wire_atoms_added_at_the_interface": -2, "wires_outer_layers": [{"atoms": 10, "spacing_from_the_partners_first_layer_A": 2.15}], "pairs_across_the_interface": {"Mo-N": {"shortest_A": 2.19, "within_2.7_A": {"pairs_per_nm2": 11.9, "mean_A": 2.21}}, "Mo-Ti": {"shortest_A": 2.7, "within_3.77_A": {"pairs_per_nm2": 47.5, "mean_A": 2.96}}}, "parted_face": "The faces keep the interface's own arrangement or number of atoms, so they aren't both perfect.", "work_of_adhesion_against_a_perfect_face_J_m2": 2.2, "work_of_parting_one_layer_within_the_wire_J_m2": 5.0, "found_by": "learned potentials' searches over translations and the number of the wire's atoms, with the lowest forms relaxed in r²SCAN. The orientation and termination were chosen, and the interface was kept sharp."}, "in_the_perfect_crystal": [{"form": "in place of Mo", "r²SCAN": {"site_without_the_guest": {"neighbours": "14 Mo at a mean 2.91 Å", "Voronoi_volume_A3": 15.6}, "guest_to_neighbours_A": {"Mo": [2.78, 2.78, 2.78, 2.78, 2.78, 2.78, 2.78, 2.78, 3.15, 3.15, 3.15, 3.15, 3.15, 3.15]}, "guest_Voronoi_volume_A3": 16.3, "largest_move_of_the_host_A": 0.05, "guest_Bader_charge_e": 1.36, "guest_Hirshfeld_moment_muB": 0.0}, "PBEsol": {"guest_Hirshfeld_moment_muB": 0.0}, "RPBE": {"guest_Hirshfeld_moment_muB": 0.0}}], "at_the_interface": [{"form": "in place of Mo, 1.1 Å from the plane", "such_places_per_nm2": 2.37, "r²SCAN": {"site_without_the_guest": {"neighbours": "1 N at a mean 2.23 Å, 7 Mo at a mean 2.92 Å and 4 Ti at a mean 2.98 Å", "Voronoi_volume_A3": 16.9}, "guest_to_neighbours_A": {"N": [2.22], "Mo": [2.64, 2.93, 3.04, 3.05, 3.07, 3.08, 3.09, 3.29], "Ti": [2.88, 2.91, 3.16, 3.22]}, "guest_Voronoi_volume_A3": 17.9, "largest_move_of_the_host_A": 0.12, "guest_Bader_charge_e": 1.43, "guest_Hirshfeld_moment_muB": 0.0, "segregation_energy_eV": -0.8}, "PBEsol": {"guest_Hirshfeld_moment_muB": 0.0}, "RPBE": {"guest_Hirshfeld_moment_muB": 0.0}}, {"form": "in place of Mo, 1.1 Å from the plane (the roomiest site)", "such_places_per_nm2": 2.37, "r²SCAN": {"site_without_the_guest": {"Voronoi_volume_A3": 17.2}, "guest_to_neighbours_A": {"N": [2.21], "Mo": [2.72, 2.88, 2.9, 2.99, 3.08, 3.11, 3.28], "Ti": [2.87, 2.97, 3.11, 3.15]}, "guest_Voronoi_volume_A3": 18.3, "largest_move_of_the_host_A": 0.11, "guest_Bader_charge_e": 1.42, "guest_Hirshfeld_moment_muB": 0.0, "segregation_energy_eV": -0.69}}, {"form": "in place of Mo, 1.0 Å from the plane", "such_places_per_nm2": 2.37, "r²SCAN": {"site_without_the_guest": {"neighbours": "1 N at a mean 2.22 Å, 7 Mo at a mean 2.87 Å and 4 Ti at a mean 2.95 Å", "Voronoi_volume_A3": 16.0}, "guest_to_neighbours_A": {"N": [2.24], "Mo": [2.6, 2.87, 2.97, 2.98, 3.01, 3.05, 3.13], "Ti": [2.82, 2.89, 3.17, 3.22]}, "guest_Voronoi_volume_A3": 17.3, "largest_move_of_the_host_A": 0.18, "guest_Bader_charge_e": 1.4, "guest_Hirshfeld_moment_muB": 0.0, "segregation_energy_eV": -0.67}}, {"form": "in place of Mo, 1.1 Å from the plane", "such_places_per_nm2": 2.37, "r²SCAN": {"site_without_the_guest": {"neighbours": "1 N at a mean 2.19 Å, 7 Mo at a mean 2.89 Å and 4 Ti at a mean 2.94 Å", "Voronoi_volume_A3": 16.6}, "guest_to_neighbours_A": {"N": [2.2], "Mo": [2.75, 2.85, 2.87, 2.95, 3.06, 3.07, 3.35], "Ti": [2.85, 3.0, 3.07, 3.18]}, "guest_Voronoi_volume_A3": 18.3, "largest_move_of_the_host_A": 0.2, "guest_Bader_charge_e": 1.41, "guest_Hirshfeld_moment_muB": 0.0, "segregation_energy_eV": -0.67}}, {"form": "in place of Mo, 1.0 Å from the plane", "such_places_per_nm2": 2.37, "r²SCAN": {"site_without_the_guest": {"neighbours": "1 N at a mean 2.20 Å, 6 Mo at a mean 2.77 Å and 4 Ti at a mean 2.95 Å", "Voronoi_volume_A3": 15.9}, "guest_to_neighbours_A": {"N": [2.22], "Mo": [2.62, 2.87, 2.88, 2.89, 2.91, 3.04], "Ti": [2.85, 2.86, 3.14, 3.17]}, "guest_Voronoi_volume_A3": 17.1, "largest_move_of_the_host_A": 0.16, "guest_Bader_charge_e": 1.38, "guest_Hirshfeld_moment_muB": 0.0, "segregation_energy_eV": -0.44}}, {"form": "in place of Mo, 3.2 Å from the plane", "such_places_per_nm2": 2.37, "r²SCAN": {"site_without_the_guest": {"neighbours": "12 Mo at a mean 2.88 Å", "Voronoi_volume_A3": 16.6}, "guest_off_that_site_A": 0.33, "guest_to_neighbours_A": {"Mo": [2.75, 2.81, 2.81, 2.83, 2.84, 2.85, 3.02, 3.03, 3.23, 3.26, 3.35, 3.38]}, "guest_Voronoi_volume_A3": 19.5, "largest_move_of_the_host_A": 0.54, "guest_Bader_charge_e": 1.43, "guest_Hirshfeld_moment_muB": 0.0, "segregation_energy_eV": -0.44}}, {"form": "in place of Mo, 3.3 Å from the plane (the tightest site)", "such_places_per_nm2": 2.37, "r²SCAN": {"site_without_the_guest": {"neighbours": "12 Mo at a mean 2.86 Å", "Voronoi_volume_A3": 15.7}, "guest_to_neighbours_A": {"Mo": [2.61, 2.7, 2.8, 2.8, 2.8, 2.8, 2.83, 2.93, 3.13, 3.15, 3.17, 3.18]}, "guest_Voronoi_volume_A3": 16.7, "largest_move_of_the_host_A": 0.2, "guest_Bader_charge_e": 1.31, "guest_Hirshfeld_moment_muB": 0.0, "segregation_energy_eV": 0.44}}], "lowest_form": {"segregation_energy_eV": {"r²SCAN": -0.8, "PBEsol": -0.79, "RPBE": -0.79}, "agreement": "The methods agree on the sign. In r²SCAN, PBEsol and RPBE the interface binds the guest. They span 0.01 eV, or 1% of the largest."}, "cohesion": {"method": "The cell is parted between its two materials by 13 Å of vacuum, with a dipole correction, and relaxed. The change in the work of separation is the guest's energy on the faces less that in its lowest form at the interface (Rice and Wang's measure), so a positive one strengthens it and a negative one embrittles it. This is ideal brittle parting, with no plasticity, and it matters only as far as the guest gathers there. r²SCAN relaxed 8 of the potential's forms on the faces. Some places that would also draw an added Mo atom out of the perfect crystal aren't counted for an added guest. The two materials stay joined at the cell's second interface.", "lab_check": "This sort missed its lab check, of the sign of a guest's effect on adhesion. With the guest in the lowest form that counted on either face, r²SCAN (in some cases r²SCAN+rVV10) had the right sign in 12 of 13 cases where it lowers a measured adhesion, and in 6 of 11 where it raises one (3 of 11 before we found values on oxides' faces unsound, and stopped counting them). With the guest kept on the wire's face those were 9 of 13 and 9 of 11. Most of the measurements are loose, and a bare face can be far more reactive than a real one.", "doubts": ["Some of these results are doubtful; see the notes after them."], "with_the_guest_on_the_face_of_the_wire": {"form": "in place of Mo, 0.3 Å beyond the outermost plane of the face of Mo", "r²SCAN": {"site_without_the_guest": {"neighbours": "9 Mo at a mean 2.85 Å"}, "guest_off_that_site_A": 0.42, "guest_to_neighbours_A": {"Mo": [2.82, 2.87, 2.91, 2.94, 2.98, 3.15, 3.17, 3.19, 3.38]}, "largest_move_of_the_host_A": 0.16, "guest_Bader_charge_e": 1.35, "guest_Hirshfeld_moment_muB": 0.0, "change_in_work_function_eV": -0.12, "segregation_energy_eV": -1.49}, "PBEsol": {"guest_Hirshfeld_moment_muB": 0.0}, "RPBE": {"guest_Hirshfeld_moment_muB": 0.0}, "change_in_work_of_separation_eV_per_guest": {"r²SCAN": -0.69, "PBEsol": -0.69, "RPBE": -0.59}, "at_this_coverage": {"r²SCAN": {"J_m2": -0.13, "percent_of_the_clean_work": -4.4}}, "agreement": "The methods agree on the sign. In r²SCAN, PBEsol and RPBE it lowers the work of separation of the interface. They span 0.10 eV, or 14% of the largest."}, "with_the_guest_on_the_face_of_the_other_material": {"form": "added, 1.9 Å beyond the outermost plane of the face of TiN", "r²SCAN": {"guest_to_neighbours_A": {"N": [2.2, 2.21], "Ti": [2.6, 2.61]}, "largest_move_of_the_host_A": 0.17, "guest_Bader_charge_e": 0.74, "guest_Hirshfeld_moment_muB": 0.14, "change_in_work_function_eV": 0.21, "segregation_energy_eV": 1.9}, "PBEsol": {"guest_Hirshfeld_moment_muB": 0.0}, "RPBE": {"guest_Hirshfeld_moment_muB": 0.0}, "change_in_work_of_separation_eV_per_guest": {"r²SCAN": 2.7, "PBEsol": 2.65, "RPBE": 2.67}, "at_this_coverage": {"r²SCAN": {"J_m2": 0.51, "percent_of_the_clean_work": 17.3}}, "agreement": "The methods agree on the sign. In r²SCAN, PBEsol and RPBE it raises the work of this parting, which isn't the easiest. They span 0.05 eV, or 2% of the largest."}, "notes_on_the_results": {"doubts": ["Relaxed again without the guest, the host of the form on the Mo ends in another form, 1.51 eV below the clean parted cell in r²SCAN. The guest's energies there count from that host. If it takes that form only once the guest has gone, they're too high by as much.", "So its faces are metastable, and the value of a guest that disturbs them is unsure by up to about 1.6 eV."]}}, "structure": {"about": "The lowest form at the interface, relaxed in r²SCAN, in Å, from the guest outwards. The interface is normal to z.", "cell": [[8.186, 0.0, 0.0], [1.819, 10.29, 0.0], [0.0, 0.0, 22.202]], "atoms": "Sc 0.00 0.00 0.00; N 0.17 0.30 2.19; Mo 0.60 1.16 -2.29; Ti 0.22 -1.74 2.29; Ti -1.87 0.31 2.21; Mo -1.23 -1.46 -2.23; Mo -2.09 -2.20 0.06; Mo 1.96 2.33 -0.01; Mo 1.43 -1.51 -2.25; Mo -1.73 2.55 -0.03; Mo 2.58 -1.70 0.09; Ti 2.24 0.33 2.20; Ti 0.13 2.39 2.16; Mo -2.18 1.10 -2.20; N -1.82 -1.76 2.25; Mo 0.54 -3.42 0.10; Mo -3.61 0.34 0.03; N 2.29 -1.72 2.25; N -1.90 2.39 2.18; N 2.17 2.38 2.18; Mo 3.26 1.05 -2.12; Mo -0.33 3.66 -2.18; Ti 0.18 0.33 4.32; N 0.28 -3.77 2.28; Mo -0.35 -0.19 -4.44; N -3.89 0.33 2.20; Mo -0.35 -4.07 -2.19; N 0.23 -1.74 4.38; N -1.87 0.32 4.34; Ti -1.76 -3.80 2.21; Mo -3.98 -1.50 -2.17; Ti -3.85 -1.75 2.23; Mo 0.34 4.78 0.02; N 2.23 0.33 4.31; N 0.14 2.38 4.31; Mo 2.43 3.70 -2.21; N 0.10 4.45 2.20; Ti 2.32 -3.79 2.23; Ti -1.83 -1.74 4.36; Mo 2.42 -0.20 -4.43; Mo 2.40 -4.02 -2.17; Mo -1.26 2.39 -4.41; Ti 2.28 -1.72 4.35; Mo 1.48 2.38 -4.40; Mo 0.59 -2.76 -4.43; Ti -1.91 2.39 4.29; Mo -3.04 3.73 -2.15; Ti 4.24 2.38 2.08; Ti -1.96 4.44 2.15; Ti 2.18 2.38 4.28; Mo -3.08 -0.18 -4.40; Ti 2.14 4.47 2.16; Mo -2.99 -4.05 -2.23; Mo -2.15 -2.76 -4.41; Mo -4.14 -3.90 0.07; Ti 0.28 -3.79 4.38; Ti -3.91 0.34 4.31; Mo 3.88 4.39 0.06; N -3.82 -3.82 2.26; N -1.77 -3.79 4.37; N -3.86 -1.73 4.37; Mo 3.31 -2.76 -4.40; Ti 0.09 4.44 4.31; N 2.32 -3.79 4.37; N 4.23 2.38 4.26; N 4.17 4.43 2.22; N -1.95 4.44 4.30; N 0.17 0.33 6.51; Mo 4.21 2.38 -4.42; N 2.13 4.44 4.33; Mo 0.58 4.95 -4.42; Mo 0.59 1.10 -6.62; Ti 0.22 -1.72 6.52; Ti -1.86 0.33 6.52; Ti 2.21 0.33 6.47; Mo -1.24 -1.47 -6.63; Ti 0.13 2.38 6.50; Ti -3.83 -3.81 4.37; Mo 1.50 -1.48 -6.64; Mo -2.16 4.96 -4.42; N -1.82 -1.73 6.54; Mo -2.17 1.10 -6.64; N 2.27 -1.74 6.51; N -1.91 2.38 6.46; N 2.18 2.38 6.46; Mo 3.30 4.95 -4.40; Ti 4.18 4.43 4.32; Mo 3.31 1.10 -6.63; N -3.91 0.33 6.46; N 0.27 -3.80 6.54; Mo -0.34 3.67 -6.62; Ti -1.77 -3.80 6.52; Mo -0.33 -4.05 -6.63; Ti -3.86 -1.73 6.54; N 0.09 4.44 6.50; Mo -3.97 -1.47 -6.64; Ti 2.31 -3.80 6.55; Mo 2.42 3.67 -6.65; Ti 4.22 2.38 6.46; Ti -1.95 4.43 6.47; Mo 2.41 -4.04 -6.64; Ti 2.12 4.43 6.53; Mo -3.07 3.67 -6.64; Mo -3.07 -4.05 -6.64; N -3.82 -3.79 6.51; Ti 0.14 0.28 8.74; N 2.23 0.33 8.52; Mo -0.33 -0.16 -8.82; N 4.18 4.44 6.46; N 0.23 -1.73 8.72; N -1.89 0.38 8.68; N 0.13 2.38 8.64; Ti -1.87 -1.76 8.70; Ti 2.29 -1.71 8.64; Ti -1.88 2.44 8.64; Ti 2.14 2.32 8.64; Mo 2.43 -0.19 -8.89; Mo -1.25 2.34 -8.83; Mo 1.50 2.42 -8.83; Mo 0.61 -2.77 -8.84; Mo -3.06 -0.22 -8.88; Ti -3.91 0.38 8.59; Ti 0.31 -3.76 8.70; Mo -2.18 -2.75 -8.84; N -1.78 -3.80 8.72; N -3.88 -1.70 8.72; N 4.22 2.38 8.47; N 2.32 -3.82 8.72; N -1.97 4.44 8.52; Ti 0.12 4.49 8.74; Mo 3.31 -2.76 -8.90; N 2.15 4.39 8.68; Mo 0.59 4.93 -8.82; Mo 4.22 2.38 -8.93; Ti -3.85 -3.81 8.64; Mo -2.17 4.96 -8.89; Ti 4.17 4.39 8.59; Mo 3.31 4.98 -8.88; Mo 0.64 1.17 -10.96; Mo -1.17 -1.46 -10.92; Mo 1.42 -1.47 -10.99; Mo -2.17 0.98 11.03; Mo 3.29 1.10 -11.01; Mo -0.38 3.60 -10.96; Mo -0.39 -4.06 -10.92; Mo -3.96 -1.54 10.92; Mo 2.40 -3.99 10.92; Mo 2.43 3.78 11.03; Mo -3.03 3.66 -11.01; Mo -2.98 -4.06 -10.99"}, "run_times": ["relaxations with the learned potential PET-MAD, which propose the guest's sites, 3 runs (128 to 150 atoms): 83 to 200 s each on 16 vCPUs (AMD EPYC, Intel Xeon).", "r²SCAN relaxation, 14 runs (128 to 150 atoms): 151 to 3,996 s each on 8 vCPUs (AMD EPYC, AMD EPYC 9755, Intel Xeon, Intel Xeon 6975P-C).", "r²SCAN single point, with a search for lower electronic states, in the DFT code, 2 runs (128 to 150 atoms): 35 to 75 s each on one H200.", "r²SCAN single point, with a search for lower electronic states, in the DFT code, 9 runs (128 to 150 atoms): 511 to 1,224 s each on 16 vCPUs (AMD EPYC, AMD EPYC 9755, Intel Xeon, Intel Xeon 6975P-C).", "PBEsol stresses of the perfect crystal, for its lattice, in the DFT code (1 atoms): 5 s on 16 vCPUs (AMD EPYC).", "PBEsol single point, with a search for lower electronic states, in the DFT code, 2 runs (128 atoms): 269 to 732 s each on 16 vCPUs (AMD EPYC, Intel Xeon).", "RPBE stresses of the perfect crystal, for its lattice, in the DFT code (1 atoms): 4 s on 16 vCPUs (AMD EPYC).", "RPBE single point, with a search for lower electronic states, in the DFT code, 2 runs (128 atoms): 164 to 260 s each on 16 vCPUs (AMD EPYC).", "PBEsol single point, with a search for lower electronic states, in the DFT code, 6 runs (150 to 151 atoms): 28 to 46 s each on one H100.", "PBEsol single point, with a search for lower electronic states, in the DFT code, 2 runs (150 atoms): 24 to 35 s each on one H200.", "RPBE single point, with a search for lower electronic states, in the DFT code, 6 runs (150 to 151 atoms): 35 to 54 s each on one H100.", "RPBE single point, with a search for lower electronic states, in the DFT code, 2 runs (150 atoms): 24 to 41 s each on one H200.", "r²SCAN relaxation (150 atoms): 21 s on one H200.", "r²SCAN relaxation, 13 runs (150 to 151 atoms): 18 to 35 s each on one H100.", "r²SCAN single point, with a search for lower electronic states, in the DFT code, 5 runs (150 to 151 atoms): 69 to 184 s each on one H100."]}